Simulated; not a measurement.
{"property": "migration barrier of a dopant or an impurity", "host": "GeO2", "host_structure": "α-quartz", "guest": "Al", "defect": "interstitial Al", "charge": 1, "unpaired_electrons": 0, "choice_of_charge": "A rough first look in r²SCAN tried the charges +3 and +1. This one was taken as the lowest of those over part of the gap. It needn't be the stable one at a given Fermi level.", "definition": "The highest point of the lowest path that was found on which the guest can travel without end in at least one direction, counted from the defect's lowest form (a form is a relaxed local minimum), at a fixed charge and spin. As for diffusion in equilibrium, the path needn't pass through that form, though a guest that starts there has to get out of it first. The guest may take a host atom's site while that atom stays beside it (within 3.3 Å for the lowest form, unless the path has a lower one, and about 4.7 Å on the way, or 0.3 Å more in the larger cell). It leaves out the energy to form the defect, and any trapping at others.", "method": "Plane-wave PAW DFT in our DFT code, on the host's r²SCAN lattice, with the supercell fixed and all atoms free. Forms were relaxed from many starts and joined by climbing-image elastic bands, in r²SCAN at 420 eV, in 72 sites with one mean-value k-point. The search then went on from its low forms and hops in 243 sites with the Γ point. In all it took 233 relaxations and 218 bands in r²SCAN. r²SCAN's barrier is from single points on the deciding structures, at 520 eV with one mean-value k-point. HSE06's adds to each of those the change from r²SCAN to HSE06 in the 72-site cell, where both relaxed the forms and the bands. HSE06 had no search of its own. The barrier has no spin polarisation. Single points at 420 eV, with the searches' k-points, then tested the lowest form and the highest saddle against r²SCAN's triplet and, if that lay under 2.5 eV above, against a start with opposite spins. Warnings about magnetism can come from those. A charged cell has a uniform background, and no correction, which would nearly cancel in a barrier. There is no zero-point, thermal, spin–orbit or added dispersion term.", "known_errors": "Against measured barriers of interstitials, r²SCAN missed 13 in covalent semiconductors, mostly silicon, by 0.11 eV on average (at worst 0.75 too low); 5 of H, Li and He in TiO₂, SnO₂ and In₂O₃ by 0.42 eV on average (at worst 1.15 too low); and 10 loosely measured ones, most in nitrides, by 0.43 eV on average (at worst 1.15 too low). HSE06 did about as well. None was of a halogen or in HfO₂, ZrO₂ or Al₂O₃, and a measured barrier can include trapping or be along a harder direction. The search can miss a lower form or path. A second one, with other random starts and twice the effort, moved 3 of 97 barriers by over 0.1 eV. VASP, on the same structures, came within 0.02 eV of 18 r²SCAN barriers of closed-shell defects in hosts with a gap, on average, and 0.11 at worst.", "migration_barrier_eV": {"r2SCAN": 2.6, "HSE06": 2.7}, "r2SCAN_barrier_is_for_travel": "in all three dimensions", "directions": {"about": "These are r²SCAN's as relaxed, and those by extent count from form A. Directions and planes are in the conventional cell, and stand for their equivalents, which together may span more dimensions than one path does. All but the lowest had a lighter search, and so are upper bounds.", "r2SCAN_barriers_by_extent_of_travel_eV": {"in all three dimensions": 2.59}}, "path": {"about": "Structures and energies here are r²SCAN's as relaxed, before the final single points, and energies count from form A. A letter stands for all of a form's copies by symmetry, and a hop may be taken either way. Up to five of the lowest forms are listed, with those on the path. Other atoms than those named may lie well off their sites.", "forms": {"A": {"r2SCAN_energy_eV": 0.0, "is": "Al between the sites, with a displaced Ge atom 2.9 Å from it. Nearest to the guest are 4 O at 1.69 to 1.87 Å."}, "B": {"r2SCAN_energy_eV": 0.26, "is": "Al 0.5 Å from a site of Ge, with a displaced Ge atom 2.7 Å from it. Nearest to the guest are 4 O at 1.68 to 1.84 Å."}, "C": {"r2SCAN_energy_eV": 0.26, "is": "Al between the sites, with a displaced Ge atom 2.9 Å from it. Nearest to the guest are 4 O at 1.70 to 1.87 Å."}, "D": {"r2SCAN_energy_eV": 0.29, "is": "Al 0.7 Å from a site of Ge, with a displaced Ge atom 2.7 Å from it. Nearest to the guest are 4 O at 1.68 to 1.84 Å."}, "E": {"r2SCAN_energy_eV": 0.29, "is": "Al between the sites, with a displaced Ge atom 3.1 Å from it. Nearest to the guest are 4 O at 1.70 to 1.90 Å."}, "F": {"r2SCAN_energy_eV": 0.67, "is": "Al between the sites, with a displaced Ge atom 2.8 Å from it. Nearest to the guest are 4 O at 1.70 to 1.85 Å."}, "G": {"r2SCAN_energy_eV": 0.7, "is": "Al between the sites, with a displaced Ge atom 3.2 Å from it. Nearest to the guest are 4 O at 1.69 to 1.95 Å."}, "H": {"r2SCAN_energy_eV": 1.19, "is": "Al between the sites. Nearest to the guest are 5 O at 1.74 to 2.09 Å."}, "I": {"r2SCAN_energy_eV": 1.37, "is": "Al between the sites. Nearest to the guest are 5 O at 1.72 to 2.03 Å."}, "J": {"r2SCAN_energy_eV": 1.85, "is": "Al between the sites. Nearest to the guest are 3 O at 1.69 to 1.84 Å."}, "K": {"r2SCAN_energy_eV": 1.96, "is": "Al between the sites. Nearest to the guest are 5 O at 1.78 to 2.02 Å."}, "L": {"r2SCAN_energy_eV": 2.02, "is": "Al between the sites. Nearest to the guest are 4 O at 1.70 to 1.99 Å."}, "M": {"r2SCAN_energy_eV": 2.04, "is": "Al between the sites. Nearest to the guest are 6 O at 1.76 to 2.11 Å."}}, "hops": [{"hop": 1, "between": ["F", "A"], "largest_moves": "Ge by 3.4 Å", "r2SCAN_energies_along_it_eV": [0.67, 0.68, 0.76, 0.88, 0.97, 1.03, 1.23, 1.09, 0.52, 0.1, 0.0]}, {"hop": 2, "between": ["J", "F"], "largest_moves": "O by 1.5 Å and Al by 0.5 Å", "r2SCAN_energies_along_it_eV": [1.85, 1.99, 1.6, 0.88, 0.72, 0.67]}, {"hop": 3, "between": ["L", "J"], "largest_moves": "Al by 0.9 Å", "r2SCAN_energies_along_it_eV": [2.02, 2.04, 1.97, 1.88, 1.85]}, {"hop": 4, "between": ["L", "M"], "largest_moves": "Al by 1.1 Å", "r2SCAN_energies_along_it_eV": [2.02, 2.06, 2.11, 2.05, 2.04]}, {"hop": 5, "between": ["M", "K"], "largest_moves": "O by 1.6 Å and Ge by 1.1 Å", "r2SCAN_energies_along_it_eV": [2.04, 2.18, 2.17, 2.15, 2.04, 1.96]}, {"hop": 6, "between": ["I", "K"], "largest_moves": "O by 1.2 Å, O by 1.0 Å and Al by 0.4 Å", "r2SCAN_energies_along_it_eV": [1.37, 1.48, 2.07, 2.59, 2.53, 2.49, 2.4, 2.08, 1.96], "is_the_highest": true}, {"hop": 7, "between": ["I", "H"], "largest_moves": "Al by 0.7 Å", "r2SCAN_energies_along_it_eV": [1.37, 1.42, 1.28, 1.22, 1.19]}, {"hop": 8, "between": ["H", "G"], "largest_moves": "Ge by 1.8 Å", "r2SCAN_energies_along_it_eV": [1.19, 1.23, 1.31, 1.09, 0.89, 0.75, 0.7]}, {"hop": 9, "between": ["G", "D"], "largest_moves": "Al by 1.1 Å", "r2SCAN_energies_along_it_eV": [0.7, 0.71, 0.79, 0.4, 0.29]}, {"hop": 10, "between": ["G", "D"], "largest_moves": "Al by 1.2 Å", "r2SCAN_energies_along_it_eV": [0.7, 0.79, 0.34, 0.29, 0.29]}, {"hop": 11, "between": ["B", "A"], "largest_moves": "Al by 1.3 Å", "r2SCAN_energies_along_it_eV": [0.26, 0.6, 0.24, 0.09, 0.0]}, {"hop": 12, "between": ["B", "B"], "largest_moves": "Ge by 2.1 Å", "r2SCAN_energies_along_it_eV": [0.26, 0.35, 0.53, 0.44, 0.31, 0.26]}], "a_sequence_of_hops_that_repeats": [1, 2, 3, 4, 5, 6, 7, 8, 9, 10, 8, 7, 6, 5, 4, 3, 2, 1, 11, 12, 11], "at_the_highest_saddle": "Nearest to the guest are 5 O at 1.74 to 2.00 Å."}, "r2SCAN_as_relaxed_by_sites_in_the_supercell_eV": {"72": 2.46, "243": 2.59, "72, for the larger cell's form and saddle": 2.46}, "structures": {"about": "The cells are the host's r²SCAN ones. The atoms are those within 4.5 Å of the guest, in Å from it, as r²SCAN relaxed them. The saddle needn't lie beside the lowest form.", "space_group": "P3_121 (152)", "conventional_cell_ang": [[4.986, 0.0, 0.0], [-2.493, 4.318, 0.0], [0.0, 0.0, 5.677]], "supercell_ang": [[-7.48, 12.955, 0.0], [-7.48, -12.955, 0.0], [0.0, 8.637, 17.032]], "lowest_form": ["Al 0.00 0.00 0.00", "O 0.87 -0.04 1.45", "O -1.61 -0.71 0.02", "O -0.66 1.59 -0.38", "O 1.28 -0.15 -1.35", "Ge -2.53 1.34 0.30", "O 1.26 -2.58 -0.30", "Ge 2.47 -1.48 -0.91", "O -2.06 1.29 2.08", "Ge 0.09 3.06 -0.97", "Ge 1.50 0.83 2.79", "Ge -2.68 -1.49 -1.14", "Ge 1.47 0.95 -2.84", "O -1.64 -1.90 -2.47", "O 1.06 3.42 0.40", "O 1.03 2.55 -2.36", "O 3.54 -1.02 0.36", "O -1.94 1.11 -3.28", "O 0.62 -3.15 2.41", "O 0.78 2.37 3.21", "O 3.17 1.16 2.36", "O 3.79 1.63 -0.41", "O 0.54 0.23 -4.12", "Ge 1.44 -3.77 1.01", "Ge 4.02 0.56 0.96", "O -1.69 -1.81 3.37", "O -3.86 -0.32 -1.68", "O 3.24 -1.86 -2.41", "O 1.34 -0.11 4.26"], "highest_saddle": ["Al 0.00 0.00 0.00", "O -1.15 1.10 -0.70", "O 1.31 0.23 -1.34", "O 0.00 0.99 1.61", "O -0.92 -1.69 -0.04", "O 1.46 -0.84 1.08", "Ge 0.34 2.69 0.55", "Ge 0.83 -0.17 2.67", "Ge -0.10 -2.73 -1.34", "Ge 0.77 -0.20 -3.01", "O -0.19 -1.64 -2.68", "Ge 2.22 2.07 -0.86", "Ge -2.72 1.59 -1.21", "Ge 2.36 -2.34 0.66", "Ge -2.61 -2.08 0.63", "O -3.15 -0.54 1.20", "O 1.48 -3.03 -0.69", "O -0.28 -1.39 3.20", "O -0.27 1.04 -3.62", "O -3.48 0.10 -1.71", "O 2.08 3.23 0.64", "O -0.66 3.88 1.31", "O 3.85 1.48 -0.54", "O -3.49 2.38 0.15", "O 2.18 2.74 -2.48", "O 1.94 0.22 3.91", "O 3.96 -1.95 0.15", "O 2.22 -3.24 2.13", "O -3.44 -2.77 -0.73"]}, "warnings_in_any_run_including_those_set_aside": {"cutoff_below_recommended": "The cutoff of 420 eV is below the recommended 500 eV.", "neb_end_point": "The first end point is at least 0.027 eV higher than another geometry on the same side of the energy maximum, so the barrier from this end point is underestimated.", "barrier_in_doubt": "The path is highest at an end point, so it has no barrier, to the accuracy of force_tolerance.", "lost_moment": "An atom or the cell lost its initial magnetic moment.", "gap_may_close": "The band gap may be spurious or overestimated because this calculation uses exact exchange with too few k-points."}, "run_times": ["a first look at one charge, with several r²SCAN relaxations side by side, in our DFT code (73 atoms): 245 s on 16 vCPUs (AMD EPYC).", "a stretch of the search, which is many r²SCAN relaxations and elastic bands, in our DFT code, 8 runs (73 to 244 atoms): 644 to 7,085 s each on 16 vCPUs (AMD EPYC).", "r²SCAN single point, in our DFT code, 2 runs (73 atoms): 16 s each on 16 vCPUs (AMD EPYC).", "r²SCAN single point, at the higher cutoff and on the finer mesh, in our DFT code, 4 runs (244 atoms): 66 to 82 s each on 16 vCPUs (AMD EPYC).", "relaxations in r²SCAN and then in HSE06, in our DFT code (73 atoms): 99 s on 16 vCPUs (AMD EPYC).", "elastic bands in r²SCAN and then in HSE06, with their ends' relaxations, in our DFT code, 3 runs (73 atoms): 425 to 674 s each on 16 vCPUs (AMD EPYC).", "HSE06 single point, in our DFT code (73 atoms): 51 s on 16 vCPUs (AMD EPYC).", "r²SCAN single points that test a closed shell against spin-polarised states, in our DFT code (244 atoms): 238 s on 16 vCPUs (AMD EPYC).", "r²SCAN and HSE06 single points that test a closed shell against spin-polarised states, in our DFT code, 2 runs (73 atoms): 159 to 175 s each on 16 vCPUs (AMD EPYC)."]}